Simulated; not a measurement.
{"formula": "NiBSe3", "space_group": "C2/m", "property": "one free layer's structure and bands, and the energy to peel it off the crystal", "method": {"name": "r²SCAN+rVV10, with HSE06 for the gap that is marked so", "program": "dft", "known_error": "In our tests its exfoliation energies lay within the wide scatter of measurements for three crystals and 35% under the one measurement for a fourth, the gaps of 11 monolayers were on average a fifth narrower than tunnelling spectra give on a substrate (which itself narrows them), and the ionisation energies of three dichalcogenides were within 0.15 eV of the usual values on a substrate, so that with the narrow gaps their affinities came out 0.4 to 0.6 eV too large, while wide-gap BN's ionisation energy was 1.5 eV too small. Those tests were all without HSE06."}, "notes": ["The layer's values leave out spin–orbit coupling.", "The shortest contact between the crystal's layers is Se–Se.", "The layer was relaxed with about 14 Å of vacuum between its images, keeping its symmetry, and wasn't tested for distortions or unstable vibrations. Its cell is converged to about 0.3% by its stress, with any steps made between relaxations in fixed cells.", "The space group and the ground state are the bulk crystal's, as are the sizes of the errors in the later notes, though their warnings about the method hold for the layer too."], "caution": "Some of these results are doubtful; see the notes after them.", "structure": {"free_layer": {"layer_group_in_its_standard_setting": "p-31m", "cell": {"a": 5.786, "b": 5.786, "gamma": 120.0}, "columns": ["element", "x", "y", "height_Å"], "atoms": [["Ni", 0.3333, 0.6667, 0.0], ["Ni", 0.6667, 0.3333, 0.0], ["B", 0.0, 0.0, -0.843], ["B", 0.0, 0.0, 0.843], ["Se", 0.0, 0.6593, -1.436], ["Se", 0.3407, 0.3407, -1.436], ["Se", 0.6593, 0.0, -1.436], ["Se", 0.0, 0.3407, 1.436], ["Se", 0.3407, 0.0, 1.436], ["Se", 0.6593, 0.6593, 1.436]], "relaxed_in": "r²SCAN+rVV10"}, "bulk_crystal": {"cell": {"a": 5.802, "b": 10.04, "c": 6.479, "beta": 107.37}, "sites": [["Ni", "4g", 0, 0.1666, 0], ["B", "4i", 0.4543, 0, 0.8637], ["Se", "4i", 0.2383, 0, 0.2329], ["Se", "8j", 0.2473, 0.3298, 0.2311]], "relaxed_in": "r²SCAN+rVV10", "starting_structure": "a calculated one, made by putting other elements into a structure from the Materials Project or the Crystallography Open Database and relaxing it with the learned potential PET-OMat"}}, "values": {"exfoliation_energy_meV_per_Å2": 20.9, "exfoliation_energy_meV_per_atom": 61, "exfoliation_energy_from_a_better_stacking_meV_per_Å2": 21.9, "layer_band_gap_eV": 0.24, "layer_gap_is_direct": false, "layer_least_direct_gap_eV": 0.42, "layer_valence_top_at": "Γ", "layer_conduction_bottom_at": "a point 0.6 of the way from Γ to K", "layer_band_gap_hse06_eV": 0.57, "layer_ionisation_energy_eV": 5.42, "layer_electron_affinity_eV": 5.17, "layer_magnetic_order": "none", "layer_thickness_between_outermost_nuclei_Å": 2.87, "layer_strain_when_freed_percent": {"least": -0.3, "greatest": -0.2}, "layer_spacing_in_the_crystal_Å": 6.18, "shortest_contact_between_layers_Å": 3.83}, "ground_state": {"method": "r²SCAN+rVV10", "program": "dft", "energy_above_hull_meV_per_atom": 27, "magnetic_order": "none"}, "notes_on_the_results": {"notes": ["By an estimate from runs of rigid layers, the crystal would gain 1.0 meV/Å² by sliding its layers to another stacking.", "Where the edges lie is less sure than the gap, since other valleys may come close.", "In HSE06, by the DFT code, at the same positions and without spin–orbit coupling, the layer's gap is 0.57 eV, indirect by 0.25 eV. The crystal's gap in HSE06 is 0.41 eV.", "The remaining notes are on the crystal's structure and ground state.", "In r²SCAN+rVV10, a gap as narrow as this crystal's is often half the real one, or less."]}, "run_times": {"this_property": ["r²SCAN+rVV10 single point, 4 runs (10 atoms): from 10 s (36 k-points, cell with vacuum) to 21 s (6×6×6 k-mesh) on 4 vCPUs (AMD EPYC), summing to 61 s.", "r²SCAN+rVV10 single point, 5 runs (10 atoms, 6×6×6 k-mesh): 9 to 13 s each on 16 vCPUs (AMD EPYC), summing to 56 s.", "r²SCAN+rVV10 relaxation in a fixed cell, 3 runs (10 atoms, 36 k-points, cell with vacuum): from 6 s (3 steps) to 9 s (4 steps) on 16 vCPUs (AMD EPYC), summing to 22 s.", "r²SCAN+rVV10 single point with band energies (10 atoms, 36 k-points, bands at 47 k-points, cell with vacuum): 8 s on 16 vCPUs (AMD EPYC).", "r²SCAN+rVV10 single point with band energies, 2 runs (10 atoms, 36 k-points, cell with vacuum): 20 s (bands at 25 k-points) and 24 s (bands at 22 k-points) on 4 vCPUs (AMD EPYC).", "HSE06 single point with band energies, 4 runs (10 atoms): from 43 s (48 k-points, bands at 4 k-points) to 50 s (100 k-points, bands at 5 k-points) on 16 vCPUs (AMD EPYC), summing to 3.0 min.", "HSE06 single point, 2 runs (10 atoms): 78 s (100 k-points) and 2.6 min (48 k-points) on 16 vCPUs (AMD EPYC).", "Together these used 2.3 vCPU-hours."]}}